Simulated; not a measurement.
{"formula": "IrBrF2", "space_group": "C2/m", "property": "refractive index and optical absorption", "method": {"name": "r²SCAN+rVV10 by independent particles, moved to HSE06's gap, without excitons, local fields, phonons or spin–orbit coupling", "program": "dft", "known_error": "In our tests on 54 crystals with direct gaps over 1.2 eV, it missed the refractive index measured below the gap by 3% on average, while Abbe numbers were about a quarter too high, and absorption near the edge was often only half the measured."}, "notes": ["Local fields would lower the index and the absorption most for light polarised perpendicular to its layers. In our tests on four layered semiconductors, that index less the one within the layers was 0.2 to 0.6 too high, so a large birefringence may be half the real one, and a small one many times too small or of the wrong sign. If p, d or f levels of Ir form a band edge, spin–orbit coupling mixes them, which can brighten a weak or forbidden transition, though not one that parity forbids, and can shrink the spread between polarisations.", "If this gap lies between the filled and the empty d levels of Ir, excitations within that shell can absorb light far below it.", "The onsets share the error of HSE06's gap. We have no test on such crystals, and in our tests on nine compounds of Pd, Pt or Ir without moments, none an oxide, fluoride or chloride, HSE06 missed the measured gap by 0.3 eV on average, either way.", "Coordinates of k are in the reciprocal axes of the conventional cell.", "The remaining notes are on the crystal's structure and ground state.", "In our tests on compounds of Rh, Ir, Pd, Pt or Au with oxygen or a halogen, the gap in r²SCAN+rVV10 was typically 30 to 50% narrower than HSE06's, which may itself be too wide."], "values": {"refractive_index_at_long_wavelengths": 2.04, "electronic_permittivity": 4.16, "refractive_index_at_589_nm": 2.12, "refractive_index_at_589_nm_by_polarisation": {"at 30° from c": 1.86, "at 39° from a": 2.15, "along b": 2.32}, "birefringence_at_long_wavelengths": 0.401, "birefringence_at_589_nm": 0.463, "abbe_number": 16, "onset_of_direct_absorption_at_1_per_μm_eV": 2.99, "onset_above_band_gap_eV": 0.28, "onset_of_direct_absorption_at_10_per_μm_eV": 3.66, "direct_absorption_at_589_nm_per_μm": 0, "efficiency_of_an_ideal_solar_cell_0.5_μm_thick_by_direct_absorption_percent": 4.8}, "structure": {"cell": {"a": 5.404, "b": 10.463, "c": 4.961, "beta": 99.02}, "sites": [["Ir", "4g", 0, 0.1712, 0], ["Br", "4i", 0.2249, 0, 0.2615], ["F", "8j", 0.2112, 0.315, 0.2147]], "relaxed_in": "r²SCAN+rVV10", "starting_structure": "a calculated one, made by putting other elements into a structure from the Materials Project or the Crystallography Open Database and relaxing it with the learned potential PET-OMat"}, "ground_state": {"method": "r²SCAN+rVV10", "program": "dft", "energy_above_hull_meV_per_atom": 57, "magnetic_order": "none"}, "notes_on_the_results": {"notes": ["Every transition is moved up by 1.25 eV, which makes the least direct gap 2.78 eV, as in HSE06. The band gap in HSE06 is 2.71 eV, and without phonons nothing is absorbed between the two.", "The transition across r²SCAN+rVV10's least direct gap, at a point near k = (0.3, 1, 0.28), is forbidden or nearly so: its Kane energy 2|p|²/m is under 0.01 eV. No transition at that point up to 3.0 eV higher has a mean Kane energy of 1 eV.", "Some polarisation reaches 1 per μm at 2.93 eV, and at 3.12 eV all of them do, a spread of 0.19 eV. The first polarisation lies along b and the last at 34° from c, 90° apart.", "Up to 10 eV, the mean ε₂, smoothed by 0.1 eV, has 5 peaks, of which the lowest in energy and the most prominent are 2.1 at 4.5 eV, 3.7 at 6.1 eV, 5.6 at 8.1 eV and 4.3 at 9.1 eV.", "Sunlight (AM1.5G) offers 3.9 mA/cm² above the band gap of 2.71 eV, of which a film 500 nm thick on a mirror, with no reflection at its front, absorbs 2.2 by direct transitions. With only the radiative loss of a perfect absorber with that gap, a film's efficiency would be 4.8%."]}, "run_times": {"this_property": ["HSE06 single point with band energies (8 atoms, 135 k-points, bands at 8 k-points): 33 s on 16 vCPUs (Intel Xeon).", "r²SCAN+rVV10 single point with independent-particle optics (8 atoms, 120 k-points, 60-point k-mesh for the optics, 77 bands, k·p interpolation between the k-points): 84 s on 4 vCPUs (Intel Xeon).", "r²SCAN+rVV10 single point with independent-particle optics (8 atoms, 120 k-points, 1 k-point for the optics, 23 empty bands): 29 s on 4 vCPUs (Intel Xeon).", "Together these used 16 vCPU-minutes."]}}